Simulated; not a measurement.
{"formula": "BaCuB2O5", "space_group": "C2", "property": "relaxed structure and ground state", "method": {"name": "r²SCAN0", "program": "dft", "in_general": "The crystal is relaxed with density functional theory in a plane-wave PAW code, using r²SCAN0, a hybrid of r²SCAN with a quarter of exact exchange, with spin. DFT starts from a learned potential's guess (PET-MAD or PET-OMat) where that lies near the starting structure, and from the starting structure too where the guess goes far. A few collinear magnetic orders are tried wherever a moment survives, and the relaxation keeps the starting symmetry unless such an order lowers it. All this is at 0 K, for perfectly ordered crystals, without zero-point energy, spin–orbit coupling, a Hubbard U or long-range dispersion forces. Here r²SCAN relaxes each crystal first and searches its magnetic orders. r²SCAN0 then relaxes it again on a coarser k-mesh, and its energy is corrected to the usual mesh by the change that r²SCAN shows between the two. In HSE06, where we tested it, that leaves an error of about 2 meV per atom in an insulator, and up to 20 in a metal. Where both functionals give a crystal no moments and a gap of over 0.15 eV, and r²SCAN shows that the coarser mesh displaces its structure, that is corrected in the same way."}, "values": {"volume_Å3_per_atom": 12.99, "density_g_per_cm3": 4.3, "formation_energy_eV_per_atom": -2.508, "band_gap_eV": 5.48, "least_direct_gap_eV": 5.86, "magnetic_order": "ferromagnetic", "net_spin_moment_μB_per_formula_unit": 1.0, "largest_atomic_spin_moment_μB": 0.79}, "structure": {"cell": {"a": 6.461, "b": 9.133, "c": 3.985, "beta": 96.09}, "sites": [["Ba", "2a", 0, 0, 0], ["Cu", "2b", 0, 0.5897, 0.5], ["B", "4c", 0.1793, 0.3044, 0.404], ["O", "2b", 0, 0.2351, 0.5], ["O", "4c", 0.1874, 0.7234, 0.7544], ["O", "4c", 0.2144, 0.4481, 0.4679]], "relaxed_in": "r²SCAN0", "starting_structure": "a measured one from the Crystallography Open Database", "before_relaxation": {"space_group": "C2", "cell": {"a": 6.485, "b": 9.165, "c": 3.971, "beta": 96.14}, "sites": [["Ba", "2a", 0, 0, 0], ["Cu", "2b", 0, 0.5898, 0.5], ["B", "4c", 0.1792, 0.3087, 0.4], ["O", "2b", 0, 0.238, 0.5], ["O", "4c", 0.1868, 0.7279, 0.757], ["O", "4c", 0.2137, 0.4529, 0.465]]}}, "measured": ["Measured at an unlisted temperature: a = 6.485 Å, b = 9.165 Å, c = 3.971 Å and β = 96.14° (Smith and Keszler, Journal of Solid State Chemistry, 1997; COD 1510883). The relaxed volume is 0.4% smaller. In the measured cell, the relaxed fractional coordinates put every atom within 0.04 Å of its measured place."], "notes_on_the_results": {"notes": ["Relaxed BaCuB₂O₅: space group C2, 9 atoms in the primitive cell, 12.99 Å³ per atom, 4.30 g/cm³", "Neighbours: Ba has 10 O at 2.70 to 3.01 Å. Cu has 4 O (2 at 1.91 and 2 at 1.93 Å) [CuO₄, with angles of 93, 95, 101 and 144°]. B has 3 O (1 at 1.34, 1 at 1.35 and 1 at 1.41 Å). O1 has 2 B at 1.41 Å (127° apart) and 2 Ba at 2.93 Å. O2 has 1 B at 1.34 Å, 1 Cu at 1.93 Å (B–O–Cu 120°) and 2 Ba at 2.96 and 3.01 Å. O3 has 1 B at 1.35 Å, 1 Cu at 1.91 Å (B–O–Cu 124°) and 2 Ba at 2.70 and 2.80 Å. The shortest Ba–B distance is 3.28 Å, Ba–Cu 3.70 Å, Ba–Ba 3.98 Å and Cu–Cu 3.98 Å.", "Formation energy: −2.508 eV per atom, from bcc Ba (space group Im-3m), fcc Cu (space group Fm-3m), α-rhombohedral B (space group R-3m) and O₂ molecules.", "Magnetism: undecided, since r²SCAN0 can't rank its best parallel and opposed orders. The results here are for the one that is ferromagnetic, with a net moment of 1.00 μB per formula unit (μ₀M = 0.100 T). The moments within atomic spheres, whose radii are about 0.4 of each atom's shortest bond and so grow with it, are Cu 0.79, O2 0.04, O3 0.05 μB. r²SCAN searched the magnetic orders from nine collinear starts, and its best with opposed spins was then relaxed in r²SCAN0, as were parallel spins. In r²SCAN0 it lies 0.1 meV per Cu below them, which is too little to rank them. In r²SCAN itself, the best order with opposed spins lies 0.3 meV per Cu below parallel spins.", "r²SCAN had relaxed the crystal to 13.16 Å³ per atom.", "Band gap (r²SCAN0): 5.48 eV, from the top of the valence bands at the zone-boundary point k = (0, 1, 0) in the majority spin to the bottom of the conduction bands at a point near k = (0.27, 0, 0.08) in the other. The least direct gap within one spin is 5.86 eV, at a point near k = (0.27, 0, 0.08). On this structure r²SCAN's gap is 1.60 eV, and its least direct gap within one spin is 1.94 eV. Here k is in the reciprocal axes of the conventional cell."]}, "run_times": {"this_calculation": ["r²SCAN single point, 11 runs: from 6 s (9 atoms, 54 k-points, light settings) to 49 s (18 atoms, 32 k-points, spin-polarised, light settings) on 4 vCPUs (Intel Xeon), summing to 4.9 min.", "r²SCAN single point, 7 runs (spin-polarised): from 11 s (36 atoms, 16 k-points, light settings) to 17 s (9 atoms, 360 k-points) on 16 vCPUs (AMD EPYC), summing to 1.7 min.", "r²SCAN relaxation (9 atoms, 80 k-points, spin-polarised, 6 steps): 19 s on 16 vCPUs (AMD EPYC).", "r²SCAN0 single point, 4 runs (spin-polarised): from 66 s (9 atoms, 48 k-points) to 2.8 min (18 atoms, 24 k-points) on 16 vCPUs (AMD EPYC), summing to 7.5 min.", "PBEsol+U single point, 4 runs (spin-polarised): from 9 s (9 atoms, 24 k-points) to 12 s (18 atoms, 12 k-points) on 4 vCPUs (Intel Xeon), summing to 41 s.", "PBEsol+U search for the lowest filling of the orbitals, 2 runs (spin-polarised, light settings): 7 s (9 atoms, 24 k-points) and 10 s (18 atoms, 12 k-points) on 4 vCPUs (Intel Xeon).", "r²SCAN0 relaxation, 2 runs (spin-polarised, 7 steps): 5.2 min (9 atoms, 48 k-points) and 13 min (18 atoms, 24 k-points) on 16 vCPUs (AMD EPYC).", "r²SCAN single point with band energies, 3 runs (9 atoms, 360 k-points, spin-polarised): from 16 s (bands at 20 k-points) to 41 s (bands at 162 k-points) on 16 vCPUs, summing to 89 s.", "r²SCAN0 single point with band energies (9 atoms, 80 k-points, bands at 2 k-points, spin-polarised): 54 s on 16 vCPUs (AMD EPYC).", "Together these used 8.3 vCPU-hours."]}}